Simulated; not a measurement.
{"material": "amorphous Ge₂₆Te₄₉S₂₅", "nominal_atomic_percent": {"Ge": 26.0, "S": 25.0, "Te": 49.0}, "how_its_cells_were_made": "A learned potential (a NEP) cooled 6 melts of about 100 atoms (starting temperature 1200 K) at 0.7 K/ps, under 0.3 GPa, and another, PET-MAD, annealed them. VASP, in r²SCAN+rVV10 without spin, then relaxed each glass's atoms and volume at 0 K. The melts were cooled under a load, which was chosen to bring six trial glasses near their measured densities. So fast a quench leaves more disorder than a real glass has, and the composition may really crystallise or unmix.", "cell": "Number 3 of 6. One cell's values scatter about the glass's.", "atoms_in_the_cell": {"Ge": 26, "S": 25, "Te": 49}, "structure": {"method": "A learned potential's quench, last relaxed in r²SCAN+rVV10 by our DFT code.", "cubic_cell_side_angstrom": 14.752, "positions_angstrom": {"Ge": [[14.75, 6.06, 4.67], [9.99, 4.35, 12.15], [6.97, 2.79, 11.79], [13.44, 0.41, 11.33], [4.63, 0.94, 4.73], [1.95, 12.48, 12.13], [3.74, 14.23, 14.66], [13.51, 7.97, 10.38], [2.37, 3.59, 4.87], [6.61, 4.8, 13.11], [4.81, 4.73, 10.3], [10.22, 3.62, 8.08], [13.23, 1.66, 7.67], [7.63, 2.04, 3.5], [0.61, 1.71, 10.39], [11.83, 7.37, 7.19], [7.73, 1.29, 6.85], [14.16, 9.54, 5.05], [0.18, 13.74, 8.11], [4.37, 10.91, 14.45], [12.8, 12.62, 1.37], [6.79, 10.79, 11.17], [5.51, 7.74, 8.72], [13.45, 11.46, 9.23], [6.47, 1.87, 0.17], [13.26, 5.36, 12.5]], "S": [[14.38, 0.35, 6.32], [11.67, 2.57, 6.45], [14.31, 3.11, 8.98], [0.32, 4.04, 5.57], [8.15, 3.45, 6.91], [8.18, 0.36, 4.84], [5.57, 2.83, 3.86], [4.63, 5.6, 12.38], [7.24, 0.97, 13.02], [7.74, 0.79, 1.62], [0.11, 6.6, 11.53], [5.48, 12.86, 14.32], [2.19, 11.03, 13.81], [5.24, 2.54, 10.39], [6.64, 4.08, 0.48], [12.82, 14.63, 9.14], [2.45, 1.36, 4.86], [0.06, 9.72, 9.96], [13.43, 6.64, 8.56], [1.8, 0.16, 9.35], [8.83, 3.1, 10.63], [6.37, 5.65, 9.03], [11.74, 4.88, 10.9], [2.71, 14.5, 12.67], [4.28, 1.6, 0.35]], "Te": [[1.92, 3.21, 12.05], [9.53, 6.45, 7.71], [12.51, 7.08, 14.28], [9.42, 3.95, 3.53], [2.62, 5.21, 8.85], [7.89, 11.47, 2.04], [4.2, 4.53, 6.58], [4.7, 10.75, 6.16], [1.29, 7.95, 5.9], [2.51, 4.17, 2.33], [10.94, 3.04, 14.26], [9.13, 0.12, 8.71], [11.44, 8.75, 11.82], [0.52, 6.11, 2.13], [3.15, 11.38, 10.04], [14.4, 3.32, 13.62], [7.6, 9.07, 9.42], [8.5, 6.46, 12.61], [14.08, 12.64, 11.97], [8.45, 10.12, 4.41], [11.32, 0.95, 2.59], [5.24, 0.7, 7.22], [7.49, 7.32, 1.7], [12.87, 8.77, 2.89], [10.47, 13.2, 7.02], [3.07, 7.92, 9.67], [13.95, 1.67, 2.47], [12.17, 6.23, 4.88], [2.47, 13.52, 2.08], [11.8, 13.24, 3.7], [10.94, 12.58, 14.3], [11.11, 0.71, 12.31], [0.54, 11.83, 4.62], [9.83, 10.25, 0.56], [5.04, 8.03, 6.15], [5.47, 12.77, 10.17], [9.0, 12.16, 11.56], [10.75, 5.48, 1.12], [12.16, 9.97, 6.81], [5.78, 9.26, 13.03], [3.96, 10.05, 2.13], [4.72, 7.45, 1.69], [4.89, 13.45, 3.47], [10.66, 10.73, 9.81], [8.07, 11.81, 6.48], [14.43, 14.54, 0.47], [14.32, 10.51, 1.27], [2.03, 11.59, 6.93], [8.02, 6.24, 4.2]]}}, "density": {"method": "The volume that VASP's r²SCAN+rVV10 gave after the learned potential's quench.", "known_error": "It was about 4% under the measured density in 32 chalcogenide glasses and films.", "g_per_cm3": 4.63}, "thermal_conductivity": {"method": "Calculated by the harmonic theory of Allen and Feldman, in r²SCAN+rVV10 without spin, by our plane-wave PAW DFT code. That relaxed the cell's atoms again at its volume, to 0.003 eV/Å, and found its force constants by perturbation theory, at 300 eV and Γ. They were interpolated to 4×4×4 wavevectors, with the long-ranged forces of the Born charges. A mode's diffusivity sums its couplings to the others by the heat flux, and we gave that sum's delta function a Gaussian's standard deviation of 0.39 meV, which is four spacings of the lower half of the modes. The modes have Bose–Einstein statistics, and the structure is frozen at every temperature. Anharmonicity, the long free paths of sound waves, any electrons' heat and a film's interfaces are left out.", "known_error": "It usually reads low, and it failed its check on changes. For about 35 chalcogenide glasses and films at room temperature, it gave a median of about 0.75 of the measured value, and 0.6 to 1.15 for eight in ten. Most bulk selenides read about 0.7, as did Ge₂Sb₂Te₅, the best-measured film, while one laboratory's films and two Te-rich glasses mostly read high. It followed the changes among bulk Ge–Ga–Se glasses, but among like tellurides it did worse than assuming none. Other temperatures are unchecked, and many such glasses soften or crystallise below 600 K.", "at_300_k_w_per_m_k": 0.126, "along_x_y_and_z_at_300_k_w_per_m_k": [0.122, 0.13, 0.125], "by_temperature_w_per_m_k": {"100 K": 0.115, "150 K": 0.121, "200 K": 0.123, "250 K": 0.125, "300 K": 0.126, "400 K": 0.127, "500 K": 0.127, "600 K": 0.127}}, "dielectric_response": {"method": "Perturbation theory in r²SCAN+rVV10 by our DFT code, on one shifted k-point, with the ions' part from the harmonic modes at Γ. One soft mode can dominate that part in a cell.", "known_error": "These weren't checked against measurements, and defect levels in a quenched cell's gap can inflate them. In 99 chalcogenide cells the electronic constant was a median 6% above that of a method in VASP, and the static one 9%. In this cell, the program warned that the k-points may be too few for this response.", "electronic_dielectric_constant": 10.6, "static_dielectric_constant": 16.5, "mean_born_charges_e": {"Ge": 2.41, "S": -1.84, "Te": -0.34}}, "run_times": ["r²SCAN+rVV10 relaxation, perturbation theory with a field and Allen–Feldman sums in our DFT code (100 atoms): 990 s on 16 vCPUs (AMD EPYC)."]}